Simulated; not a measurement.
{"material": "Ca₂N on 4H-SiC(000-1)", "family": "contacts to silicon carbide", "design": {"semiconductor": "4H-SiC", "face": "(000-1)", "contact": "Ca2N"}, "name": "Ca₂N on 4H-SiC(000-1)", "semiconductor": "4H-SiC", "semiconductor_face": "(000-1)", "contact": "Ca2N", "contact_structure": "relaxed from COD 2200084", "contact_space_group": "R-3m", "spin": "none, so any magnetic order is left out", "terminating_element": null, "segregated_element": null, "method": "Periodic cells of alternating semiconductor and contact, each with two interfaces and its own orientation of the contact, which takes the strain. The learned potential PET-MAD chose each cell's endings and arrangement. Our DFT code then relaxed all but the semiconductor's middle in r²SCAN (PAW, 480 eV). A barrier joins r²SCAN's Fermi level to the bulk's HSE06 band edges through the electrostatic potential in that middle, with spin–orbit coupling in the valence edge. It is the named face's, and the interface energy is the mean of that face's and the opposite one's. The interface energy is against the bulk semiconductor and the strained contact, whose strain energy is the learned potential's, at the chemical potentials given, which are in the middle of any range that is left free, and against the pure element for any added atoms. That with no reservoir has each cell at the potentials that favour it least, of those that the two crystals allow. A relaxation has settled once its forces are under 0.12 eV/Å and the next step promises under 0.03 eV, or once they are under 0.35 eV/Å and two steps have gained under 0.03 eV.", "check_against_measurements": {"summary": "This method failed its comparison with measurements on such contacts. Against 8 published barriers of cleanly laid or reacted contacts on bare 6H-SiC, it was 0.39 eV off (root mean square), and 0.18 eV too high on average. Seven more, on oxygen-covered 3C-SiC, were 0.71 eV too low. Over all 15, the difference between two contacts was 0.51 eV off, which is worse than the 0.41 eV of predicting none, and had the right sign in only 12 of 23 pairs that differ by 0.2 eV or more. Most compounds, and interface energies, are unchecked. The calculated gaps are 0.11 to 0.14 eV under the measured ones in Hara's thesis (Kyoto University). So these values are this method's, and aren't known to be a real contact's.", "properties": {}}, "notes": ["with one cell, the barrier is that of the arrangement found, and another search could give a different one", "on this polar face the barrier is rough, as the potential's slope in the semiconductor's middle is followed in a straight line to the face", "every interface is clean and at 0 K; the search lets the outer 3 to 4 Å of each crystal mix, which for a reactive metal can take up most or all of the contact, as that may be only 11 Å thick", "the search is short and can miss the lowest arrangement, and the barriers have no image lowering or band bending", "the k-mesh is shifted to leave out the zone's centre, so states at a band's very edge aren't sampled; a negative barrier means that the Fermi level lies in the band, and its size is rough", "VASP supplied the band edges' small steps from the k-mesh to the true extrema, and the spin–orbit shift", "the search could add or remove outer atoms, so the element that meets the contact needn't be the one that usually ends this face"], "caution": "Some of these results are doubtful; see the notes after them.", "electron_barrier_eV": 2.94, "hole_barrier_eV": 0.2, "hse06_band_gap_eV": 3.14, "interface_energy_J_per_m2": 0.85, "interface_energy_with_no_reservoir_J_per_m2": 2.35, "values_are": "means over the cells", "cells_without_a_result": 0, "barrier_standard_error_eV": 0.27, "barrier_standard_error_is": "from the 0.27 eV by which such a contact's cells usually scatter", "chemical_potentials_against_the_elements_eV": {"Si": -0.36, "C": -0.36, "Ca": -0.67, "N": -1.35}, "cells": [{"contact_face": "(0001)", "contact_strains_percent": [-1.1, -1.1], "area_angstrom2": 32.8, "formula": "C32Ca11N9Si36", "electron_barrier_eV": 2.94, "hole_barrier_eV": 0.2, "interface_energy_J_per_m2": 0.85, "rough_electron_barrier_at_the_opposite_face_eV": 1.42, "k_mesh": [6, 6, 1], "largest_force_eV_per_angstrom": 0.098, "relaxation_settled": true, "thickest_mixed_layer_angstrom": 0.5, "contact_atoms": 20, "contact_atoms_over_3.6_angstrom_from_the_semiconductors": 9, "structure_from_the_learned_potential": {"lattice_angstrom": [[6.152, 0.0, 0.0], [3.076, 5.327, 0.0], [-0.355, 2.344, 35.514]], "species": ["Ca", "Si", "Ca", "N", "N", "N", "Si", "Si", "Si", "Si", "C", "C", "C", "C", "Si", "Si", "Si", "Si", "C", "C", "C", "C", "Si", "Si", "Si", "Si", "C", "C", "C", "C", "Si", "Si", "Si", "Si", "C", "C", "C", "C", "Si", "Si", "Si", "Si", "C", "C", "C", "C", "Si", "Si", "Si", "Si", "C", "C", "C", "C", "Si", "Si", "Si", "Si", "C", "C", "C", "C", "Si", "Si", "Si", "Si", "C", "C", "C", "C", "Si", "Si", "Si", "Ca", "N", "N", "N", "Ca", "Ca", "Ca", "Ca", "Ca", "N", "N", "N", "Ca", "Ca", "Ca"], "cartesian_positions_angstrom": [[4.428, 4.622, -13.418], [4.57, 0.964, -12.713], [7.211, 3.289, -12.913], [4.747, 2.6, -12.209], [3.143, 0.116, -12.201], [8.935, 5.298, -12.146], [4.646, 2.668, -10.453], [3.077, 0.033, -10.448], [9.172, 5.318, -10.428], [1.566, 2.641, -10.254], [6.158, 3.58, -9.788], [1.515, 0.844, -9.773], [3.116, 3.554, -9.762], [4.599, 0.909, -9.754], [4.608, 0.898, -7.878], [6.154, 3.563, -7.88], [3.089, 3.552, -7.868], [1.532, 0.877, -7.872], [6.15, 1.783, -7.259], [7.695, 4.445, -7.259], [3.068, 1.776, -7.251], [4.619, 4.438, -7.24], [3.073, 1.777, -5.353], [4.615, 4.44, -5.346], [6.151, 1.779, -5.357], [7.691, 4.442, -5.357], [4.613, 0.89, -4.727], [6.154, 3.553, -4.723], [1.536, 0.89, -4.723], [3.075, 3.553, -4.724], [4.614, 0.888, -2.832], [6.152, 3.552, -2.832], [1.538, 0.888, -2.832], [3.076, 3.552, -2.832], [0.0, 0.0, -2.209], [7.69, 2.664, -2.209], [6.152, 5.327, -2.209], [4.614, 2.664, -2.209], [0.0, 0.0, -0.315], [7.69, 2.664, -0.315], [6.152, 5.327, -0.315], [4.614, 2.664, -0.315], [4.614, 0.888, 0.315], [6.152, 3.552, 0.315], [1.538, 0.888, 0.315], [3.076, 3.552, 0.315], [4.614, 0.888, 2.203], [6.152, 3.552, 2.203], [1.538, 0.888, 2.203], [3.076, 3.552, 2.203], [3.076, 1.776, 2.826], [4.614, 4.44, 2.826], [6.152, 1.776, 2.826], [7.69, 4.44, 2.826], [3.078, 1.772, 4.73], [4.616, 4.434, 4.728], [6.152, 1.775, 4.716], [7.687, 4.445, 4.734], [4.626, 0.9, 5.362], [6.155, 3.537, 5.35], [1.528, 0.888, 5.33], [3.072, 3.549, 5.369], [1.563, 0.86, 7.218], [3.062, 3.555, 7.264], [6.157, 3.582, 7.254], [4.593, 0.886, 7.282], [3.072, 0.002, 7.773], [6.144, 0.004, 7.89], [1.535, 2.644, 7.888], [4.616, 2.684, 7.908], [1.462, 2.197, 9.725], [4.54, 3.13, 9.736], [3.552, 5.325, 9.778], [6.494, 5.324, 10.149], [3.12, 2.337, 10.559], [6.199, 2.982, 10.564], [8.579, 5.325, 11.067], [5.194, 1.783, 12.29], [2.113, 3.537, 12.284], [6.062, 3.53, 16.166], [9.101, 5.341, 16.169], [2.968, 1.797, 16.165], [7.069, 5.331, 17.418], [7.072, 1.781, 17.441], [3.992, 3.561, 17.399], [4.991, 1.801, 18.678], [8.12, 3.573, 18.692], [1.954, -0.023, 18.663]]}, "structure_relaxed_in_r2scan": {"lattice_angstrom": [[6.152, 0.0, 0.0], [3.076, 5.327, 0.0], [-0.373, 2.416, 35.488]], "species": ["Ca", "Si", "Ca", "N", "N", "N", "Si", "Si", "Si", "Si", "C", "C", "C", "C", "Si", "Si", "Si", "Si", "C", "C", "C", "C", "Si", "Si", "Si", "Si", "C", "C", "C", "C", "Si", "Si", "Si", "Si", "C", "C", "C", "C", "Si", "Si", "Si", "Si", "C", "C", "C", "C", "Si", "Si", "Si", "Si", "C", "C", "C", "C", "Si", "Si", "Si", "Si", "C", "C", "C", "C", "Si", "Si", "Si", "Si", "C", "C", "C", "C", "Si", "Si", "Si", "Ca", "N", "N", "N", "Ca", "Ca", "Ca", "Ca", "Ca", "N", "N", "N", "Ca", "Ca", "Ca"], "cartesian_positions_angstrom": [[4.442, 4.584, -13.4], [4.572, 0.959, -12.69], [7.197, 3.224, -12.884], [4.762, 2.595, -12.192], [3.152, 0.092, -12.2], [8.954, 5.301, -12.158], [4.64, 2.668, -10.444], [3.075, 0.031, -10.45], [9.172, 5.325, -10.436], [1.559, 2.647, -10.205], [6.146, 3.583, -9.781], [1.513, 0.846, -9.784], [3.114, 3.563, -9.773], [4.597, 0.908, -9.756], [4.606, 0.898, -7.882], [6.151, 3.564, -7.873], [3.086, 3.557, -7.868], [1.528, 0.878, -7.872], [6.149, 1.783, -7.262], [7.694, 4.446, -7.261], [3.066, 1.778, -7.257], [4.616, 4.441, -7.237], [3.072, 1.777, -5.355], [4.615, 4.44, -5.343], [6.151, 1.779, -5.358], [7.691, 4.442, -5.357], [4.613, 0.89, -4.731], [6.154, 3.553, -4.727], [1.536, 0.89, -4.727], [3.075, 3.552, -4.727], [4.614, 0.888, -2.832], [6.152, 3.552, -2.832], [1.538, 0.888, -2.832], [3.076, 3.552, -2.832], [0.0, 0.0, -2.209], [7.69, 2.664, -2.209], [6.152, 5.327, -2.209], [4.614, 2.664, -2.209], [0.0, 0.0, -0.315], [7.69, 2.664, -0.315], [6.152, 5.327, -0.315], [4.614, 2.664, -0.315], [4.614, 0.888, 0.315], [6.152, 3.552, 0.315], [1.538, 0.888, 0.315], [3.076, 3.552, 0.315], [4.614, 0.888, 2.203], [6.152, 3.552, 2.203], [1.538, 0.888, 2.203], [3.076, 3.552, 2.203], [3.076, 1.776, 2.826], [4.614, 4.44, 2.826], [6.152, 1.776, 2.826], [7.69, 4.44, 2.826], [3.08, 1.772, 4.732], [4.617, 4.436, 4.73], [6.152, 1.776, 4.716], [7.689, 4.445, 4.736], [4.629, 0.9, 5.358], [6.155, 3.538, 5.346], [1.528, 0.89, 5.33], [3.075, 3.549, 5.366], [1.56, 0.864, 7.218], [3.065, 3.556, 7.264], [6.159, 3.581, 7.248], [4.601, 0.887, 7.275], [3.075, 0.005, 7.765], [6.148, 0.003, 7.898], [1.536, 2.653, 7.887], [4.62, 2.681, 7.904], [1.471, 2.204, 9.709], [4.549, 3.132, 9.72], [3.556, 5.328, 9.77], [6.48, 5.332, 10.112], [3.127, 2.346, 10.567], [6.207, 2.987, 10.57], [8.576, 5.329, 11.062], [5.125, 1.784, 12.262], [2.043, 3.544, 12.259], [6.056, 3.533, 16.134], [9.114, 5.334, 16.144], [2.969, 1.786, 16.134], [7.072, 5.325, 17.374], [7.07, 1.776, 17.431], [3.993, 3.552, 17.384], [4.984, 1.786, 18.657], [8.114, 3.574, 18.653], [1.962, -0.03, 18.633]]}}], "notes_on_the_results": {"notes": ["at hole barriers under 0.48 eV the Fermi level is inside r²SCAN's own valence band, whose holes may hold the barrier up", "the search could add or remove atoms at the chemical potentials given, as if from a reservoir, and the interface energy includes what that gained; had the two crystals been their only source, with pure elements left over, the same cells would give 2.35 J/m², or less if those elements reacted in turn"]}, "run_times": ["structure search with the learned potential PET-MAD (88 atoms): 527 s on 16 vCPUs (AMD EPYC).", "r²SCAN relaxation in our DFT code (88 atoms): 110 s on 16 vCPUs (AMD EPYC).", "r²SCAN single point in our DFT code (88 atoms): 131 s on 16 vCPUs (AMD EPYC)."]}